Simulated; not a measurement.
{"formula": "SrYBi2", "space_group": "R-3m", "property": "plasma frequency and Fermi velocity", "method": {"name": "r²SCAN+rVV10", "program": "The DFT code and BoltzTraP2 26.3.1", "known_error": "In our tests on 28 metals, its plasma frequencies missed the measured ones by 13% in the median and were mostly too high, most of all in the magnets Fe and FeSn, at 1.7 and 2.6 times the measured."}, "notes": ["BoltzTraP2 interpolated the bands from 169 irreducible k-points. The sums over the Fermi surface are at 300 K, without spin–orbit coupling. The plasma frequency is Drude's, unscreened. All electrons are taken to have one mean free path λ, which isn't calculated. Correlations that make electrons heavier are left out."], "structure": {"cell": {"a": 4.545, "c": 23.364}, "sites": [["Sr", "3a", 0, 0, 0], ["Y", "3b", 0, 0, 0.5], ["Bi", "6c", 0, 0, 0.2419]], "relaxed_in": "r²SCAN+rVV10", "starting_structure": "a calculated one from the Alexandria database"}, "values": {"plasma_frequency_eV": 3.16, "rms_fermi_velocity_1e5_m_per_s": 4.75, "resistivity_times_mean_free_path_1e-16_ohm_m2": 25.4, "lowest_plasma_frequency_eV": 2.46, "highest_plasma_frequency_eV": 3.46, "resistivity_times_mean_free_path_along_best_axis_1e-16_ohm_m2": 21.0, "resistivity_times_mean_free_path_along_worst_axis_1e-16_ohm_m2": 43.9}, "ground_state": {"method": "r²SCAN+rVV10", "program": "dft", "energy_above_hull_meV_per_atom": 94, "magnetic_order": "none"}, "notes_on_the_results": {"notes": ["The plasma frequency is 3.46 eV in the ab plane and 2.46 along c, with a root mean square of 3.16. On their own k-mesh, these sums have 0.59 states per eV and atom at the Fermi level.", "The resistivity times λ is 21.0 × 10⁻¹⁶ Ω m² in the ab plane and 43.9 along c, with a harmonic mean of 25.4."]}, "run_times": {"this_property": ["r²SCAN+rVV10 single point with band energies, 2 runs (4 atoms, 392 k-points): 13 s (bands at 58 k-points) and 17 s (bands at 169 k-points) on 4 vCPUs.", "r²SCAN+rVV10 single point with band energies (4 atoms, 392 k-points, bands at 320 k-points): 10 s on 16 vCPUs (Intel Xeon).", "BoltzTraP2, band interpolation and Boltzmann transport, 2 runs (4 atoms, 3 bands): 6 s (58 irreducible k-points) and 7 s (169 irreducible k-points) on 4 vCPUs (AMD EPYC).", "Together these used 5.5 vCPU-minutes."]}}